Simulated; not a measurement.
{"title": "Co-reactant's ligand exchange, on α-cristobalite SiO₂(101) with 4.9 single silanols per nm²: first GaCl₃ monomer binds at O–H and loses Cl as HCl; and in this step H₂O replaces the grafted group's Cl with OH, releasing HCl", "sort": "co-reactant's ligand exchange", "process": "Steps of this sort occur in a co-reactant's half-cycle of atomic layer deposition. These molecules and this surface are one of many combinations that were calculated for comparison, and need not be a working process.", "equation": "O–GaCl₂* + H₂O → O–GaCl(OH)* + HCl", "notation": "A star marks what is bound to the surface. The atoms before a grafted atom count the surface's hydrogens that its ligands have taken, and it may be bonded to more.", "surface": "α-cristobalite SiO₂(101) with 4.9 single silanols per nm², carrying the product of O–H* + GaCl₃ → O–GaCl₂* + HCl. Its Ga atom is bonded to one O and one OH of the face's own", "molecules": ["GaCl₃, gallium trichloride", "H₂O, water", "HCl, hydrogen chloride"], "series": [{"series": "on several surfaces: first GaCl₃ monomer binds at X–H and loses Cl as HCl; and in this step H₂O replaces the grafted group's Cl with OH, releasing HCl", "what_changes": "the surface", "here": "α-cristobalite SiO₂(101) with 4.9 single silanols per nm²"}, {"series": "on α-cristobalite SiO₂(101) with 4.9 single silanols per nm²: first MCl₃ binds at O–H and loses Cl as HCl; and in this step H₂O replaces the grafted group's Cl with OH, releasing HCl", "what_changes": "the central atom M", "here": "Ga"}, {"series": "on α-cristobalite SiO₂(101) with 4.9 single silanols per nm²: first GaL₃ binds at O–H and loses L as HL; and in this step H₂O replaces the grafted group's L with OH, releasing HL", "what_changes": "the ligand L", "here": "Cl"}, {"series": "on α-cristobalite SiO₂(101) with 4.9 single silanols per nm²: first GaCl₃ monomer binds at O–H and loses Cl as HCl; and in this step HY replaces the grafted group's Cl with Y, releasing HCl", "what_changes": "the molecule HY", "here": "H₂O"}, {"series": "on α-cristobalite SiO₂(101) with 4.9 single silanols per nm²: first GaCl₃ monomer binds at O–H and loses Cl as HCl; and in this step H₂O replaces the grafted group's Cl with OH, releasing HCl, with or without a helper, whose own adsorption counts in energies from the gas", "what_changes": "the helping molecule", "here": "none"}], "method": {"slab": "The slab was cut from the bulk crystal, with two sheets of tetrahedra. Its lowest layers are held at the bulk's places, and their cut bonds are capped with H. Its top was annealed with the learned potential PET-MAD-S 1.6, and r²SCAN+rVV10 then chose among several forms. The cell has r²SCAN+rVV10's own lattice constants. For this record DFT relaxed all but the 40 held atoms of the slab's 114 (GaSi₃₂H₁₅O₆₄Cl₂), in a periodic cell of 12.86 by 12.86 Å at 99° (1.63 nm²) that is 27.5 Å high. Any DFT that went into making the slab beforehand, as for its lattice constants, was done in our DFT code, another plane-wave PAW code.", "dft": "Plane-wave PAW DFT in VASP 6.6.1, with a cutoff of 500 eV, the Γ point alone, Gaussian smearing of 0.01 eV and a dipole correction. Each gas is one molecule in a box, at the same cutoff. The PAW datasets are VASP's Cl_h, Ga_d, H_GW, O_GW_new and Si, whose projectors are applied in real space on slabs. Structures were converged on r²SCAN+rVV10's own forces, to 0.03 eV/Å unless a doubt says otherwise, by our optimiser, in which a learned potential only chooses the next point. Each energy is then a single point from a fresh start, with its total moment held at a whole number. Where a closed shell on a slab had orbitals that polarise easily, or a narrow gap, a start with opposed moments was tried too, and a triplet if that won, if the gap was narrow or, in r²SCAN+rVV10, if one atom had filled and empty levels close together. A molecule with a small gap was tried at other total moments. Other methods began from r²SCAN+rVV10's moments, and on a slab kept an open shell's total. The lowest state is given, and that search can miss a lower one. The values in HSE06-D3(BJ), rev-vdW-DF2 and RPBE are such single points on r²SCAN+rVV10's structures, and not those methods' own minima or saddles. RPBE has no dispersion term, so can put a state that dispersion binds, as it does a large adsorbed molecule, far too high. Short launches in RPBE start each run, seed its spins, and print the charges of r²SCAN+rVV10's orbitals, which they then hold still. Their energies and forces, of which VASP can warn, aren't used.", "search": "Paths were searched with the potential PET-MAD (PET-MAD-S 1.6, learned from r²SCAN without spin), with D3(BJ) added. From 6 choices of reacting atoms it relaxed 204 poses with the bonds half made, tried to climb from 33 of them to saddles, and drove the bonds from 20 other starts, and found 19 paths, repeats included. The choices were of these sorts: at the grafted Ga, with the molecule's hydrogen going straight to the Cl; at the grafted Ga, with the molecule's proton passed on by an OH bonded to one Si; at the grafted Ga, with the molecule's proton passed on by an OH bonded to one Ga and one Si. A second learned potential made 154 further searches for saddles and relaxed 200 poses of the adsorbed gas. 9 of the lowest paths were then tried in DFT. The record gives one that runs downhill from the gas if there is one, and otherwise the lowest, preferring those without side reactions. Each saddle has a negative curvature in DFT, and was followed down on both sides. A lower path, or another reaction altogether, may exist. Any barrier between the gas and the path's start wasn't searched for in DFT.", "zero_point_terms": "They are harmonic, from the vibrations of 9 atoms at and around the reacting bonds, with all the others held. Each is for r²SCAN+rVV10's own states, and needn't suit a method whose value is between others. DFT's are from central differences of 0.03 Å, which soften the turning of an X–H, so that a free H₂'s or HF's reads up to about 200i cm⁻¹. "}, "known_errors": ["This sort of step missed our check against measurements. Against 4 measured apparent activation energies, of silanes with silica's OH and of water with Al–CH₃, with zero-point terms added, r²SCAN+rVV10 was off by 0.27 eV on average (31% of their mean size), and too low in 2. On the same structures the error was 0.26 eV (30%) in HSE06-D3(BJ), 0.28 eV (33%) in rev-vdW-DF2, 0.48 eV (56%) in RPBE. Of 5 differences over 0.3 eV between those cases, r²SCAN+rVV10 had the right sign in 3, and was off by 0.45 eV (55%) on average. One reference was measured in supercritical CO₂, and one is our slope through two measured rates. No barrier of a metal precursor, or on a nitride, was checked. As a rough test of energies, one molecule's ligand exchanges in r²SCAN+rVV10 released this share of a whole cycle's measured heat, which includes the film's condensation: 72% for Al₂O₃. These checks, and any counts of repeated searches, are from calculations in our DFT code, another code. On our DFT code's structures for 81 cases, VASP's barriers and energies differed from that code's by a mean 0.016 eV in r²SCAN+rVV10 (1.4% of their mean size), by 0.009 eV or less in HSE06-D3(BJ) and RPBE (under 1%), and by 0.031 eV in rev-vdW-DF2 (3%). In the 38 quickest of 64 cases that were repeated whole, r²SCAN+rVV10's values differed by a median 0.013 eV (1%). But three of those searches ended with another path or site, and had values up to fourfold, or 1.5 eV, apart.", "In 97 random steps of this kind, searched with one potential, a second search with twice the tries found a path more than 0.1 eV lower, or one with no barrier, in 16, where barriers averaged 0.9 eV. Three slower ones hadn't ended, and neither search can find a mechanism that wasn't among its routes.", "In our DFT code, a finer k-mesh moved barriers and reaction energies by under 0.01 eV on average (under 1%), and by 0.17 eV at most.", "Energies are electronic ones, extrapolated to no smearing, with no zero-point, thermal or entropy terms and no spin–orbit coupling. They hold for this slab and coverage, and the slab's size wasn't varied for this case."], "doubts": ["Some of these results are doubtful; see the notes after them."], "reacting_bonds": {"site_and_mechanism": "at the grafted Ga, with the molecule's hydrogen going straight to the Cl", "bonds_to_form": ["H116–Cl114", "Ga112–O115"], "bonds_to_break": ["O115–H116"], "bonds_free_to_break_or_stay": ["Ga112–Cl114"]}, "outcome": "One saddle was found on the path. The path's largest rise is from the adsorbed complex to the products apart.", "values": [{"quantity": "barrier", "definition": "The energy of the saddle less that of the adsorbed complex. The path itself starts 0.44 eV above the latter, and no barrier between those two was calculated.", "eV": {"r²SCAN+rVV10": 1.34, "HSE06-D3(BJ)": 1.42, "rev-vdW-DF2": 1.33, "RPBE": 1.35}, "agreement": "The slab's 3 methods with dispersion span 0.09 eV, or 7% of r²SCAN+rVV10's value.", "zero_point_term_to_add_eV": {"r²SCAN+rVV10": -0.02}}, {"quantity": "saddle's energy from the gas", "definition": "The energy of the saddle less that of the reactants apart. It's negative where the saddle lies below the gas's level.", "eV": {"r²SCAN+rVV10": 0.37, "HSE06-D3(BJ)": 0.5, "rev-vdW-DF2": 0.43, "RPBE": 0.86}, "agreement": "The slab's 3 methods with dispersion agree on the sign, and span 0.13 eV, or 35% of r²SCAN+rVV10's value. RPBE, without dispersion, has the same sign as r²SCAN+rVV10.", "zero_point_term_to_add_eV": {"r²SCAN+rVV10": 0.06}}, {"quantity": "reverse barrier", "definition": "The energy of the saddle less that of the path's end.", "eV": {"r²SCAN+rVV10": 0.14, "HSE06-D3(BJ)": 0.2, "rev-vdW-DF2": 0.18, "RPBE": 0.28}, "agreement": "The slab's 3 methods with dispersion span 0.06 eV, or 43% of r²SCAN+rVV10's value.", "zero_point_term_to_add_eV": {"r²SCAN+rVV10": 0.07}}, {"quantity": "largest rise", "definition": "Each method's own largest rise from one state to a later one, between the reactants and the products, among the states that it calculated. In r²SCAN+rVV10 it's from the adsorbed complex to the products apart.", "eV": {"r²SCAN+rVV10": 1.44, "HSE06-D3(BJ)": 1.43, "rev-vdW-DF2": 1.33, "RPBE": 1.35}, "agreement": "The slab's 3 methods with dispersion span 0.11 eV, or 8% of r²SCAN+rVV10's value.", "zero_point_term_to_add_eV": {"r²SCAN+rVV10": -0.14}}, {"quantity": "adsorption energy", "definition": "The energy of the adsorbed complex less that of the reactants apart. It's negative where the gas binds, before it reacts. Only places near the reacting sites were searched.", "eV": {"r²SCAN+rVV10": -0.97, "HSE06-D3(BJ)": -0.92, "rev-vdW-DF2": -0.9, "RPBE": -0.49}, "agreement": "The slab's 3 methods with dispersion agree on the sign, and span 0.07 eV, or 7% of r²SCAN+rVV10's value. RPBE, without dispersion, has the same sign as r²SCAN+rVV10.", "zero_point_term_to_add_eV": {"r²SCAN+rVV10": 0.08}}, {"quantity": "reaction energy", "definition": "The energy of the products apart less that of the reactants apart. It's negative where the step releases energy. The surface after was relaxed from this path's end, and may not be in its lowest form.", "eV": {"r²SCAN+rVV10": 0.47, "HSE06-D3(BJ)": 0.52, "rev-vdW-DF2": 0.44, "RPBE": 0.4}, "agreement": "The slab's 3 methods with dispersion agree on the sign, and span 0.08 eV, or 17% of r²SCAN+rVV10's value. RPBE, without dispersion, has the same sign as r²SCAN+rVV10.", "zero_point_term_to_add_eV": {"r²SCAN+rVV10": -0.06}}, {"quantity": "reaction energy before anything leaves", "definition": "The energy of the path's end less that of the reactants apart.", "eV": {"r²SCAN+rVV10": 0.23, "HSE06-D3(BJ)": 0.31, "rev-vdW-DF2": 0.25, "RPBE": 0.58}, "agreement": "The slab's 3 methods with dispersion agree on the sign, and span 0.08 eV, or 35% of r²SCAN+rVV10's value. RPBE, without dispersion, has the same sign as r²SCAN+rVV10.", "zero_point_term_to_add_eV": {"r²SCAN+rVV10": -0.02}}, {"quantity": "desorption energy of what leaves", "definition": "The energy of the products apart less that of the path's end. It includes the surface's relaxation afterwards, and no barrier to it was searched for.", "eV": {"r²SCAN+rVV10": 0.24, "HSE06-D3(BJ)": 0.21, "rev-vdW-DF2": 0.19, "RPBE": -0.18}, "agreement": "The slab's 3 methods with dispersion agree on the sign, and span 0.05 eV, or 21% of r²SCAN+rVV10's value. RPBE, without dispersion, has the opposite sign to r²SCAN+rVV10.", "zero_point_term_to_add_eV": {"r²SCAN+rVV10": -0.05}}], "rate_constants": {"about": "log₁₀ of rates in s⁻¹ over one saddle at one site, by harmonic transition-state theory. Each takes its method's energies, and r²SCAN+rVV10's quantum vibrations of the atoms that the zero-point terms cover, with those under 50 cm⁻¹ raised to that. The spread is that of the methods with dispersion. It isn't the whole error, since tunnelling, other paths, anharmonic motion and the other atoms' entropy are left out. None is given where a barrier is too low for the theory, or from a molecule that the method binds by under 3kT. They haven't been checked against measurements, and aren't rates of growth or etching.", "tables": [{"of": "From the gas over the saddle. It's for a free site and an ideal gas at 1 Torr, and holds while adsorbed molecules mostly desorb again. None is given where they would mostly fill the site.", "rates": [{"celsius": 200, "log10_per_second": {"r²SCAN+rVV10": -2.6, "HSE06-D3(BJ)": -4.0, "rev-vdW-DF2": -3.2, "RPBE": -7.8}, "spread_in_decades": 1.4}, {"celsius": 300, "log10_per_second": {"r²SCAN+rVV10": -1.8, "HSE06-D3(BJ)": -3.0, "rev-vdW-DF2": -2.4, "RPBE": -6.1}, "spread_in_decades": 1.2}, {"celsius": 400, "log10_per_second": {"r²SCAN+rVV10": -1.3, "HSE06-D3(BJ)": -2.3, "rev-vdW-DF2": -1.8, "RPBE": -5.0}, "spread_in_decades": 1.0}]}, {"of": "From the adsorbed complex over the saddle. The molecule can desorb instead, so this doesn't rank gases by how readily they react.", "rates": [{"celsius": 100, "log10_per_second": {"r²SCAN+rVV10": -5.3, "HSE06-D3(BJ)": -6.3, "rev-vdW-DF2": -5.0, "RPBE": -5.4}, "spread_in_decades": 1.3}, {"celsius": 200, "log10_per_second": {"r²SCAN+rVV10": -1.5, "HSE06-D3(BJ)": -2.3, "rev-vdW-DF2": -1.3, "RPBE": -1.6}, "spread_in_decades": 1.0}, {"celsius": 300, "log10_per_second": {"r²SCAN+rVV10": 1.0, "HSE06-D3(BJ)": 0.3, "rev-vdW-DF2": 1.1, "RPBE": 0.9}, "spread_in_decades": 0.8}, {"celsius": 400, "log10_per_second": {"r²SCAN+rVV10": 2.7, "HSE06-D3(BJ)": 2.1, "rev-vdW-DF2": 2.8, "RPBE": 2.6}, "spread_in_decades": 0.7}]}, {"of": "Backwards from the path's end over the saddle. The molecule can desorb instead, so this doesn't rank gases by how readily they react.", "rates": [{"celsius": 100, "log10_per_second": {"r²SCAN+rVV10": 8.9, "HSE06-D3(BJ)": 8.2, "rev-vdW-DF2": 8.5, "RPBE": null}, "spread_in_decades": 0.7}, {"celsius": 200, "log10_per_second": {"r²SCAN+rVV10": 9.5, "HSE06-D3(BJ)": 8.9, "rev-vdW-DF2": 9.1, "RPBE": null}, "spread_in_decades": 0.6}, {"celsius": 300, "log10_per_second": {"r²SCAN+rVV10": 9.9, "HSE06-D3(BJ)": 9.4, "rev-vdW-DF2": null, "RPBE": null}}, {"celsius": 400, "log10_per_second": {"r²SCAN+rVV10": 10.1, "HSE06-D3(BJ)": null, "rev-vdW-DF2": null, "RPBE": null}}]}]}, "notes": ["A separate search over sites and conformers found no product of this equation alone that lies more than 0.05 eV below this path's.", "HSE06-D3(BJ)'s exact exchange is on VASP's coarser grid (PRECFOCK = Fast). "], "states": {"about": "All of these are r²SCAN+rVV10's, unless a key names another method. An atom's number is its place in the cell, and a bonded neighbour is any atom within about 1.3 times the sum of the covalent radii, which at a saddle can be a mere contact. Energies count from the surface before the step, with any arriving gas far away. An imaginary wavenumber is from DFT's curvature along a direction that the optimiser's model gave, so its size is roughly a lower limit. Stiff vibrations are the harmonic ones above 1300 cm⁻¹, of the atoms around the reacting bonds alone. A slab's gap and edges are those of the whole thin slab at its k-points, surface states and underside included, so they aren't the material's own. Where a molecule has no bound empty level, its LUMO is a state of its box. The dipole is the whole cell's, and is positive where its positive end is on top. Bader's charges are from VASP's smooth valence density, in basins that critic2 found, and in tests lay up to 0.23 e from those of our DFT code (about 6% of Si's, and 10% of H's). ", "in_order": [{"state": "the surface before the step", "is": "a minimum", "lengths_Å": {"Ga112–Cl114": 2.15}, "stiff_vibrations_per_cm": [3483], "bonded_neighbours_Å": {"Ga112": "O98 1.79, O105 2.03, Cl114 2.15, Cl113 2.15", "Cl114": "Ga112 2.15"}, "bader_charges_e": {"Ga112": 1.78, "Cl114": -0.58}, "gap_eV": {"r²SCAN+rVV10": 6.19, "HSE06-D3(BJ)": 7.23}, "band_edges_from_the_vacuum_eV": {"r²SCAN+rVV10": {"highest_filled": -8.41, "lowest_empty": -2.22}, "HSE06-D3(BJ)": {"highest_filled": -9.18, "lowest_empty": -1.95}}, "dipole_e_Å": -0.35}, {"state": "the arriving gas", "is": "a molecule of H₂O", "lengths_Å": {"O115–H116": 0.96}, "stiff_vibrations_per_cm": [1629, 3778, 3882], "bonded_neighbours_Å": {"O115": "H116 0.96, H117 0.96", "H116": "O115 0.96"}, "bader_charges_e": {"O115": -1.25, "H116": 0.62}, "homo_lumo_gap_eV": {"r²SCAN+rVV10": 7.19, "HSE06-D3(BJ)": 7.95}}, {"state": "the adsorbed complex", "is": "a minimum off the path, the lowest that was found with the gas whole, which may lie at another site", "energy_eV": -0.97, "lengths_Å": {"O115–H116": 0.98, "O115–H102": 1.38, "H116–O97": 1.77}, "stiff_vibrations_per_cm": [1474, 1642, 1813, 3429, 3762], "bonded_neighbours_Å": {"O97": "H101 0.97, Si73 1.63", "H102": "O105 1.08", "O115": "H117 0.97, H116 0.98", "H116": "O115 0.98"}, "bader_charges_e": {"O97": -1.49, "H102": 0.68, "O115": -1.33, "H116": 0.7, "sum over the atoms from the gas": 0.06}, "gap_eV": {"r²SCAN+rVV10": 6.21, "HSE06-D3(BJ)": 7.2}, "dipole_e_Å": -0.35}, {"state": "the path's start", "is": "a minimum", "energy_eV": -0.54, "lengths_Å": {"H116–Cl114": 3.78, "Ga112–O115": 2.18, "O115–H116": 0.97, "Ga112–Cl114": 2.16}}, {"state": "the saddle", "is": "a saddle", "energy_eV": 0.37, "lengths_Å": {"H116–Cl114": 1.73, "Ga112–O115": 1.92, "O115–H116": 1.07, "Ga112–Cl114": 3.08}, "angles_deg": {"O115–H116–Cl114": 151, "Ga112–Cl114–H116": 49, "H116–O115–Ga112": 99, "Cl114–Ga112–O115": 61}, "stiff_vibrations_per_cm": [1444, 2161, 3338, 3743], "bonded_neighbours_Å": {"Ga112": "O98 1.78, O115 1.92, O105 1.99, Cl113 2.18", "Cl114": "none", "O115": "H117 0.97, H116 1.07, Ga112 1.92", "H116": "O115 1.07"}, "bader_charges_e": {"Ga112": 1.88, "Cl114": -0.7, "O115": -1.27, "H116": 0.64}, "gap_eV": {"r²SCAN+rVV10": 4.88, "HSE06-D3(BJ)": 5.79}, "dipole_e_Å": 0.11}, {"state": "the path's end", "is": "a minimum", "energy_eV": 0.23, "lengths_Å": {"H116–Cl114": 1.4, "Ga112–O115": 1.82, "O115–H116": 1.4, "Ga112–Cl114": 3.96}, "stiff_vibrations_per_cm": [1494, 3430, 3794], "bonded_neighbours_Å": {"Ga112": "O98 1.78, O115 1.82, O105 2.03, Cl113 2.16", "Cl114": "H116 1.40", "O115": "H117 0.96, Ga112 1.82", "H116": "Cl114 1.40"}, "bader_charges_e": {"Ga112": 1.87, "Cl114": -0.56, "O115": -1.23, "H116": 0.49}, "gap_eV": {"r²SCAN+rVV10": 5.54, "HSE06-D3(BJ)": 6.47}, "dipole_e_Å": -0.07}, {"state": "the surface after the step", "is": "a minimum", "lengths_Å": {"Ga112–O115": 1.8}, "stiff_vibrations_per_cm": [3569, 3836], "bonded_neighbours_Å": {"Ga112": "O98 1.79, O115 1.80, O105 2.05, Cl113 2.15", "O115": "H117 0.96, Ga112 1.80"}, "bader_charges_e": {"Ga112": 1.86, "O115": -1.29}, "gap_eV": {"r²SCAN+rVV10": 6.19, "HSE06-D3(BJ)": 7.21}, "band_edges_from_the_vacuum_eV": {"r²SCAN+rVV10": {"highest_filled": -8.04, "lowest_empty": -1.85}, "HSE06-D3(BJ)": {"highest_filled": -8.88, "lowest_empty": -1.67}}, "dipole_e_Å": -0.04}, {"state": "the leaving gas", "is": "a molecule of HCl", "lengths_Å": {"H116–Cl114": 1.28}, "stiff_vibrations_per_cm": [2976], "bonded_neighbours_Å": {"Cl114": "H116 1.28", "H116": "Cl114 1.28"}, "bader_charges_e": {"Cl114": -0.29, "H116": 0.29}, "homo_lumo_gap_eV": {"r²SCAN+rVV10": 7.79, "HSE06-D3(BJ)": 8.31}}]}, "structures": {"about": "Positions in Å of the reacting groups and the atoms that hold them, with the vacuum along +z. The slab is periodic in its plane, so two bonded atoms may be printed a cell apart. The minima and saddles are r²SCAN+rVV10's.", "the path's start": "O98 1.54 11.25 13.84; O105 4.63 11.37 14.07; Ga112 2.74 11.40 15.19; Cl113 3.43 9.60 16.23; Cl114 3.20 13.40 15.87; O115 0.94 11.33 16.42; H116 0.98 10.55 16.99; H117 0.27 11.14 15.74", "the saddle": "O98 1.54 11.28 13.83; O105 4.64 11.25 14.07; Ga112 2.88 11.08 14.98; Cl113 3.14 9.13 15.92; Cl114 3.75 14.02 15.34; O115 2.46 12.00 16.61; H116 2.94 12.93 16.42; H117 2.82 11.56 17.39", "the path's end": "O98 1.55 11.25 13.82; O105 4.66 11.29 14.07; Ga112 2.88 11.07 15.00; Cl113 3.12 9.18 16.00; Cl114 4.07 14.83 15.38; O115 2.90 12.43 16.22; H116 3.53 13.63 15.86; H117 3.21 12.15 17.08"}, "notes_on_the_results": {"doubts": ["The path's start lies 0.44 eV above the adsorbed complex. No path up to it was converged, so a higher saddle may lie there. Or a much easier way may start from that complex."]}, "run_times": ["search for the lowest product with the learned potential PET-MAD and D3(BJ), 2 runs (116 to 117 atoms): 337 to 344 s each on 16 vCPUs (AMD EPYC, Intel Xeon).", "first guesses at the step's saddles with the learned potential PET-MAD and D3(BJ), 2 runs (116 to 117 atoms): 373 to 533 s each on 16 vCPUs (AMD EPYC).", "relaxations with a learned potential, and not DFT, 3 runs (114 to 117 atoms): 28 to 59 s each on one shared H100.", "checks of the proposed structures with the learned potential PET-MAD and D3(BJ), 3 runs (116 to 117 atoms): 36 to 236 s each on 8 vCPUs (AMD EPYC, Intel Xeon).", "r²SCAN+rVV10 relaxation in VASP, with the learned potential PET-MAD choosing the steps, 15 runs (112 to 117 atoms): 414 to 748 s each on 32 vCPUs (AMD EPYC, Intel Xeon).", "r²SCAN+rVV10 single point in VASP, after a rough start in RPBE, 18 runs (112 to 117 atoms): 297 to 454 s each on 32 vCPUs (AMD EPYC, Intel Xeon).", "r²SCAN+rVV10 relaxation of a molecule in VASP, with the learned potential PET-MAD choosing the steps, 3 runs (2 to 4 atoms): 39 to 239 s each on 8 vCPUs (AMD EPYC, Intel Xeon).", "r²SCAN+rVV10 single point of a molecule in VASP, after a rough start in RPBE, 3 runs (2 to 4 atoms): 86 to 196 s each on 8 vCPUs (AMD EPYC, Intel Xeon).", "search for the step's paths with the learned potential PET-MAD and D3(BJ) (117 atoms): 5,158 s on 16 vCPUs (AMD EPYC).", "searches for saddles and their ends with a learned potential, and not DFT, 3 runs (117 atoms): 15 to 382 s each on one shared H100.", "turning groups about their bonds, with no energies: 2 s on 4 vCPUs (Intel Xeon).", "r²SCAN+rVV10 search for saddles and their ends in VASP, with the learned potential PET-MAD choosing the steps (117 atoms): 12,475 s on 32 vCPUs (AMD EPYC).", "rev-vdW-DF2 single point of a molecule in VASP, after a rough start in RPBE, 2 runs (2 to 3 atoms): 31 to 32 s each on 8 vCPUs (AMD EPYC).", "RPBE single point of a molecule in VASP, after a rough start in RPBE, 2 runs (2 to 3 atoms): 17 to 18 s each on 8 vCPUs (AMD EPYC).", "HSE06-D3(BJ) single point of a molecule in VASP, after a rough start in RPBE, 2 runs (2 to 3 atoms): 25 s each on 8 vCPUs (AMD EPYC).", "rev-vdW-DF2 single point in VASP, after a rough start in RPBE, 5 runs (114 to 117 atoms): 260 to 299 s each on 16 vCPUs (AMD EPYC, Intel Xeon).", "RPBE single point in VASP, after a rough start in RPBE, 5 runs (114 to 117 atoms): 212 to 258 s each on 16 vCPUs (AMD EPYC, Intel Xeon).", "HSE06-D3(BJ) single point in VASP, after a rough start in RPBE, 5 runs (114 to 117 atoms): 372 to 653 s each on 32 vCPUs (AMD EPYC, Intel Xeon).", "r²SCAN+rVV10 force constants by finite differences in VASP, 5 runs (114 to 117 atoms): 4,175 to 5,975 s each on 32 vCPUs (AMD EPYC, Intel Xeon).", "r²SCAN+rVV10 force constants by finite differences in VASP, 2 runs (2 to 3 atoms): 246 to 363 s each on 8 vCPUs (AMD EPYC)."]}